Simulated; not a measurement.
{"formula": "YPtAg2", "space_group": "I4/mmm", "property": "electric field gradients and quadrupole couplings", "method": {"name": "r²SCAN", "program": "dft", "known_error": "These runs use's own PAW data, which differ from the ground state's."}, "notes": ["The gradients are for atoms at rest. Vzz is the tensor's principal value of largest size.", "Spin–orbit coupling is left out, which can move the gradients at and beside Pt. In our tests it moved some heavy elements' by next to nothing, and Bi's in Bi₂Se₃ by over half.", "We haven't compared a gradient at Pt with measurement, so the known error doesn't cover it."], "caution": "Some of these results are doubtful; see the notes after them.", "structure": {"cell": {"a": 4.05, "c": 9.191}, "sites": [["Y", "2a", 0, 0, 0], ["Pt", "2b", 0, 0, 0.5], ["Ag", "4d", 0, 0.5, 0.25]], "relaxed_in": "r²SCAN", "starting_structure": "a calculated one from the Alexandria database"}, "values": {"sites": {"Y": {"Vzz_1e21_V_per_m2": 2.94, "asymmetry": 0.0}, "Pt": {"Vzz_1e21_V_per_m2": -30.8, "asymmetry": 0.0, "Vzz_axis": "along c"}, "Ag": {"Vzz_1e21_V_per_m2": -0.77, "asymmetry": 0.0}}}, "ground_state": {"method": "r²SCAN", "program": "dft", "energy_above_hull_meV_per_atom": 85, "magnetic_order": "none"}, "notes_on_the_results": {"notes": ["By Löwdin's projections in the DFT code, Pt's d orbitals hold 9.15 electrons, and dxy + dx²−y² − (dxz + dyz)/2 − dz² is −0.05, with z along the axis of Vzz. These counts move charge from anions to cations, so they compare only between sites with like neighbours, and to about 0.03 electron. A positive imbalance makes Vzz more positive, but uneven p orbitals, which aren't counted, often outweigh it.", "The gradient at Pt is what is left of large parts that cancel.", "At Y and Ag, a coarser mesh of k-points may change the gradient by up to a quarter, or by 0.04 × 10²¹ V/m² where it is small."]}, "run_times": {"this_property": ["r²SCAN single point with electric field gradients (4 atoms, 13,824 k-points): 3.3 min on 4 vCPUs (Intel Xeon).", "r²SCAN single point with electric field gradients on a coarser k-mesh as a check (4 atoms, 5,488 k-points): 46 s on 4 vCPUs (Intel Xeon).", "r²SCAN single point (4 atoms, 3,200 k-points): 21 s on 4 vCPUs (AMD EPYC).", "Together these used 18 vCPU-minutes."]}}